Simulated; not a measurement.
{"formula": "MnAu3Zn4", "space_group": "I4/mmm", "property": "orbital make-up of the electronic states", "method": {"name": "r²SCAN, with Löwdin's projections of the states", "program": "our DFT code", "known_error": "In our tests on 61 crystals, our DFT code and VASP agreed within 0.05 eV on a centre and 1 point on a share nine times in ten, but another choice of orbitals often changes a share by 10 to 60% of itself, and typically moves a centre by 0.1 eV, or by 0.3 for an early metal's d and 0.7 for a metal's p."}, "notes": ["Our DFT code projects the states on free atoms' orbitals, made orthogonal by Löwdin's method, and our own script averages over energy, so counts and shares are approximate.", "A shell's centre is the mean energy of the middle 80% of its filled states, over all its element's atoms, and its marks are the means around their 10% and 90% points. Its count includes its share of the bonds, so a formally empty shell has one too.", "In our tests against measurement (in arXiv:1505.05245 and arXiv:2007.11150), r²SCAN put the d states of Zn and Cd 1.6 to 3.2 eV too high.", "Energies are from the Fermi level, and states are counted down to −12 eV, or −17 for Zn 3d. A shell may have gaps between its marks, so its centre is a mean and needn't be a level. Weight in a distant band can pull a mark far out, and the centre too.", "Densities of states are of both spins, and are converged to about 5%, except beside narrow peaks and in dips. Those at the Fermi level are averaged over about 0.1 eV, so beside a steep edge they take in its tail.", "These states are calculated without spin–orbit coupling, which would split Au 5d.", "The remaining notes are on the crystal's structure and ground state.", "r²SCAN can give a metal moments that are too large, or that the real one lacks, and can choose the wrong order."], "caution": "Some of these results are doubtful; see the notes after them.", "structure": {"cell": {"a": 4.568, "c": 11.8}, "sites": [["Mn", "2a", 0, 0, 0], ["Au", "2b", 0, 0, 0.5], ["Au", "4e", 0, 0, 0.2374], ["Zn", "8g", 0, 0.5, 0.1241]], "relaxed_in": "r²SCAN", "starting_structure": "a calculated one from the Alexandria database"}, "values": {"filled_shells": {"Mn 3d": {"electrons_per_atom": 5.7, "centre_eV": -3.57, "lower_mark_eV": -5.5, "upper_mark_eV": -1.6}, "Au 5d": {"electrons_per_atom": 9.8, "centre_eV": -5.31, "lower_mark_eV": -7.3, "upper_mark_eV": -3.9}, "Zn 3d": {"electrons_per_atom": 10.0, "centre_eV": -7.94, "lower_mark_eV": -8.3, "upper_mark_eV": -6.9}}, "states_at_the_fermi_level_per_eV_per_atom": 0.22, "mean_states_per_eV_per_atom_in_ranges_from_the_fermi_level": {"−1.5 to 0 eV": 0.28, "−0.3 to 0 eV": 0.23, "0 to 0.3 eV": 0.24, "0 to 1.5 eV": 0.4}, "shares_at_the_fermi_level_percent": {"Mn 3d": 18, "Au 5d": 8, "Zn 3d": 1, "the rest": 73}, "states_at_the_fermi_level_per_eV_per_atom_of_its_element": {"Mn 3d": 0.31, "Au 5d": 0.045, "Zn 3d": 0.004}}, "ground_state": {"method": "r²SCAN", "program": "our DFT code", "energy_above_hull_meV_per_atom": 28, "magnetic_order": "ferromagnetic"}, "notes_on_the_results": {"notes": ["Within 1.5 eV of the Fermi level the density of states, per eV and atom and averaged over about 0.1 eV, is highest (0.65) at +1.00 eV. Within 1.5 eV of the Fermi level it is lowest (0.22) at the Fermi level.", "The rest of the states lies in shells that aren't named, such as most elements' outer s, or in no orbital, as between the atoms. At the Fermi level it is so large that the named shells are a poor description. Most metals' empty p shells aren't projected on, so their neighbours' counts and shares take in part of that weight."]}, "run_times": {"this_property": ["Our DFT code, r²SCAN single point with density of states, 2 runs (8 atoms, 16×16×16 k-mesh for the density of states, spin-polarised): 40 s (8×8×8 k-mesh) and 62 s (13×13×13 k-mesh) on 16 vCPUs (AMD EPYC)."]}}